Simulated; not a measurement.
{"material": "PdZn on Cd₂SeTe(001)", "family": "metallic compounds on III–V and II–VI semiconductors", "design": {"semiconductor": "Cd2SeTe", "face": "(001)", "contact": "PdZn"}, "name": "PdZn on Cd₂SeTe(001)", "semiconductor": "Cd2SeTe", "semiconductor_face": "(001)", "contact": "PdZn", "contact_structure": "relaxed from COD 1538775", "contact_space_group": "P4/mmm", "spin": "none, so any magnetic order is left out", "terminating_element": null, "segregated_element": null, "method": "Periodic cells of alternating semiconductor and contact, each with two interfaces and its own orientation of the contact, which takes the strain. The learned potential PET-MAD chose each cell's endings and arrangement. Our DFT code then relaxed all but the semiconductor's middle in r²SCAN (PAW, 480 eV). A barrier joins r²SCAN's Fermi level to the bulk's HSE06 band edges through the electrostatic potential in that middle, with spin–orbit coupling in the valence edge. It and the interface energy are means of the cell's two interfaces. The interface energy is against the bulk semiconductor and the strained contact, whose strain energy is the learned potential's, at the chemical potentials given, which are in the middle of any range that is left free, and against the pure element for any added atoms. That with no reservoir has each cell at the potentials that favour it least, of those that the two crystals allow with the difference between the two mixed elements held as given. A relaxation has settled once its forces are under 0.12 eV/Å and the next step promises under 0.03 eV, or once they are under 0.35 eV/Å and two steps have gained under 0.03 eV.", "check_against_measurements": {"summary": "This method failed its comparison with measurements on such contacts. Against 47 published barriers of cleanly laid contacts on III–V crystals, nearly all pure metals and two on an antimony-covered face, it was 0.30 eV off (root mean square), and 0.19 eV too low on average. The difference between two contacts on one crystal was 0.22 eV off, which is worse than the 0.17 eV of predicting none, though the difference between two semiconductors under one metal did beat that. These compounds, the ordered alloys and interface energies are unchecked. So these values are this method's, and aren't known to be a real contact's.", "properties": {}}, "notes": ["every interface is clean and at 0 K; the search lets the outer 3 to 4 Å of each crystal mix, which for a reactive metal can take up most or all of the contact, as that may be only 11 Å thick", "the search is short and can miss the lowest arrangement, and the barriers have no image lowering or band bending", "the k-mesh is shifted to leave out the zone's centre, so states at a band's very edge aren't sampled; a negative barrier means that the Fermi level lies in the band, and its size is rough", "VASP supplied the band edges' small steps from the k-mesh to the true extrema, and the spin–orbit shift", "the two mixed elements' chemical potentials differ as the energies of formation of CdSe and CdTe do, or as nearly as the contact allows", "Cd₂SeTe is an ordered crystal, which stands for the alloy with equal parts", "a parent compound's calculated gap is 0.2 to 0.4 eV too narrow, so this crystal's is probably narrower than the real alloy's", "the comparison with measurements above has no II–VI crystal; in a separate one, electron barriers on ZnS, ZnTe and CdTe were nearly 0.4 eV too low"], "caution": "Some of these results are doubtful; see the notes after them.", "electron_barrier_eV": -0.08, "hole_barrier_eV": 1.18, "hse06_band_gap_eV": 1.1, "interface_energy_J_per_m2": 1.0, "interface_energy_with_no_reservoir_J_per_m2": 1.15, "values_are": "means over the cells", "cells_without_a_result": 0, "barrier_standard_error_eV": 0.1, "barrier_standard_error_is": "from the 0.14 eV by which such a contact's cells usually scatter", "chemical_potentials_against_the_elements_eV": {"Cd": -0.55, "Se": -0.95, "Te": -0.55, "Pd": -0.6, "Zn": -0.6}, "cells": [{"contact_face": "(001)", "contact_strains_percent": [4.1, 4.1], "area_angstrom2": 81.0, "formula": "Cd34Pd36Se16Te17Zn38", "electron_barrier_eV": -0.05, "hole_barrier_eV": 1.14, "interface_energy_J_per_m2": 1.0, "rough_electron_barriers_at_the_semiconductors_upper_and_lower_faces_from_the_field_in_its_middle_eV": [0.05, -0.14], "k_mesh": [4, 4, 1], "largest_force_eV_per_angstrom": 0.031, "relaxation_settled": true, "thickest_mixed_layer_angstrom": 0.0, "contact_atoms": 74, "contact_atoms_over_3.6_angstrom_from_the_semiconductors": 39, "structure_from_the_learned_potential": {"lattice_angstrom": [[9.0, 0.0, 0.0], [0.0, 9.002, 0.0], [2.01, 2.146, 39.283]], "species": ["Zn", "Zn", "Zn", "Zn", "Zn", "Zn", "Zn", "Zn", "Zn", "Pd", "Pd", "Pd", "Pd", "Pd", "Pd", "Pd", "Pd", "Pd", "Zn", "Zn", "Zn", "Zn", "Zn", "Cd", "Cd", "Cd", "Cd", "Te", "Te", "Te", "Te", "Cd", "Cd", "Cd", "Cd", "Se", "Se", "Se", "Se", "Cd", "Cd", "Cd", "Cd", "Te", "Te", "Te", "Te", "Cd", "Cd", "Cd", "Cd", "Se", "Se", "Se", "Se", "Cd", "Cd", "Cd", "Cd", "Te", "Te", "Te", "Te", "Cd", "Cd", "Cd", "Cd", "Se", "Se", "Se", "Se", "Cd", "Cd", "Cd", "Cd", "Te", "Te", "Te", "Te", "Cd", "Cd", "Cd", "Cd", "Se", "Se", "Se", "Se", "Cd", "Cd", "Te", "Zn", "Zn", "Zn", "Zn", "Zn", "Zn", "Pd", "Pd", "Pd", "Pd", "Pd", "Pd", "Pd", "Pd", "Pd", "Zn", "Zn", "Zn", "Zn", "Zn", "Zn", "Zn", "Zn", "Zn", "Pd", "Pd", "Pd", "Pd", "Pd", "Pd", "Pd", "Pd", "Pd", "Zn", "Zn", "Zn", "Zn", "Zn", "Zn", "Zn", "Zn", "Zn", "Pd", "Pd", "Pd", "Pd", "Pd", "Pd", "Pd", "Pd", "Pd"], "cartesian_positions_angstrom": [[2.506, 4.396, -16.61], [5.475, 4.395, -16.594], [8.535, 4.401, -16.59], [5.48, 7.425, -16.563], [8.534, 1.35, -16.56], [2.501, 7.428, -16.571], [2.503, 1.349, -16.569], [8.536, 7.423, -16.558], [5.482, 1.354, -16.557], [7.022, 2.9, -15.074], [1.013, 2.878, -15.061], [3.989, 2.855, -15.058], [3.986, 5.933, -15.051], [7.016, 5.893, -15.044], [1.012, 5.913, -15.026], [6.993, 8.878, -14.988], [1.054, 8.876, -14.91], [3.972, 8.886, -14.914], [2.532, 4.387, -13.657], [5.475, 4.405, -13.641], [8.481, 1.346, -13.53], [5.582, 7.345, -13.477], [8.418, 7.424, -13.483], [8.499, 4.396, -13.202], [5.654, 1.4, -13.19], [2.396, 1.494, -13.03], [2.474, 7.307, -13.011], [4.616, 6.83, -11.048], [9.012, 2.206, -11.055], [0.2, 6.779, -11.038], [4.295, 2.216, -10.912], [4.513, 4.57, -9.324], [9.004, 4.498, -9.294], [8.963, 8.985, -9.263], [4.486, 8.978, -9.22], [6.744, 9.001, -7.791], [6.756, 4.503, -7.848], [2.217, -0.006, -7.794], [2.261, 4.507, -7.843], [6.75, 6.751, -6.324], [6.75, 2.25, -6.324], [2.25, 6.751, -6.324], [2.25, 2.25, -6.324], [0.0, 6.751, -4.631], [0.0, 2.25, -4.631], [4.5, 6.751, -4.631], [4.5, 2.25, -4.631], [0.0, 0.0, -2.94], [0.0, 4.501, -2.94], [4.5, 0.0, -2.94], [4.5, 4.501, -2.94], [6.75, 9.002, -1.47], [6.75, 4.501, -1.47], [2.25, 0.0, -1.47], [2.25, 4.501, -1.47], [6.75, 6.751, 0.0], [6.75, 2.25, 0.0], [2.25, 6.751, 0.0], [2.25, 2.25, 0.0], [0.0, 6.751, 1.693], [0.0, 2.25, 1.693], [4.5, 6.751, 1.693], [4.5, 2.25, 1.693], [0.0, 0.0, 3.384], [0.0, 4.501, 3.384], [4.5, 0.0, 3.384], [4.5, 4.501, 3.384], [6.75, 9.002, 4.854], [6.75, 4.501, 4.854], [2.25, 0.0, 4.854], [2.25, 4.501, 4.854], [6.75, 6.751, 6.324], [6.75, 2.25, 6.324], [2.25, 6.751, 6.324], [2.25, 2.25, 6.324], [-0.0, 6.845, 7.943], [-0.001, 2.232, 7.987], [4.5, 6.694, 8.081], [4.5, 2.267, 8.108], [0.007, 4.558, 9.505], [0.002, 0.033, 9.714], [4.505, -0.022, 9.73], [4.508, 4.482, 9.89], [2.052, 4.59, 11.161], [6.961, 4.596, 11.16], [2.193, 8.789, 11.209], [6.814, 8.791, 11.214], [1.616, 6.604, 12.966], [7.407, 6.607, 12.965], [4.51, 3.356, 13.242], [7.549, 3.518, 13.315], [1.473, 3.516, 13.318], [1.531, 0.613, 13.4], [7.495, 0.609, 13.404], [4.515, 0.462, 13.627], [4.511, 6.613, 13.659], [0.012, 2.068, 14.816], [0.015, 8.016, 14.846], [0.013, 5.081, 14.836], [2.991, 5.032, 14.98], [6.038, 5.033, 14.98], [2.951, 2.05, 15.012], [6.078, 2.05, 15.012], [2.953, 8.031, 15.043], [6.075, 8.028, 15.044], [1.465, 6.514, 16.509], [7.564, 6.514, 16.51], [1.443, 3.573, 16.498], [7.585, 3.573, 16.499], [1.44, 0.541, 16.501], [7.589, 0.54, 16.501], [4.515, 0.534, 16.538], [4.514, 6.526, 16.557], [4.514, 3.55, 16.545], [6.04, 2.04, 18.041], [6.036, 8.037, 18.075], [6.032, 5.033, 18.073], [2.989, 2.04, 18.042], [2.992, 8.037, 18.074], [2.997, 5.034, 18.072], [0.015, 2.049, 18.082], [0.014, 8.026, 18.09], [0.015, 5.049, 18.126], [7.519, 3.532, 19.624], [7.525, 0.54, 19.613], [7.514, 6.54, 19.639], [4.514, 3.528, 19.585], [4.514, 0.545, 19.577], [4.515, 6.537, 19.602], [1.512, 3.533, 19.626], [1.505, 0.54, 19.615], [1.516, 6.541, 19.638], [6.007, 2.034, 21.126], [6.007, 8.056, 21.138], [6.008, 5.02, 21.143], [3.025, 2.034, 21.129], [3.022, 8.053, 21.139], [3.022, 5.025, 21.143], [0.014, 2.035, 21.177], [0.016, 8.047, 21.18], [0.015, 5.029, 21.184]]}, "structure_relaxed_in_r2scan": {"lattice_angstrom": [[9.0, 0.0, 0.0], [0.0, 9.002, 0.0], [2.001, 2.137, 39.38]], "species": ["Zn", "Zn", "Zn", "Zn", "Zn", "Zn", "Zn", "Zn", "Zn", "Pd", "Pd", "Pd", "Pd", "Pd", "Pd", "Pd", "Pd", "Pd", "Zn", "Zn", "Zn", "Zn", "Zn", "Cd", "Cd", "Cd", "Cd", "Te", "Te", "Te", "Te", "Cd", "Cd", "Cd", "Cd", "Se", "Se", "Se", "Se", "Cd", "Cd", "Cd", "Cd", "Te", "Te", "Te", "Te", "Cd", "Cd", "Cd", "Cd", "Se", "Se", "Se", "Se", "Cd", "Cd", "Cd", "Cd", "Te", "Te", "Te", "Te", "Cd", "Cd", "Cd", "Cd", "Se", "Se", "Se", "Se", "Cd", "Cd", "Cd", "Cd", "Te", "Te", "Te", "Te", "Cd", "Cd", "Cd", "Cd", "Se", "Se", "Se", "Se", "Cd", "Cd", "Te", "Zn", "Zn", "Zn", "Zn", "Zn", "Zn", "Pd", "Pd", "Pd", "Pd", "Pd", "Pd", "Pd", "Pd", "Pd", "Zn", "Zn", "Zn", "Zn", "Zn", "Zn", "Zn", "Zn", "Zn", "Pd", "Pd", "Pd", "Pd", "Pd", "Pd", "Pd", "Pd", "Pd", "Zn", "Zn", "Zn", "Zn", "Zn", "Zn", "Zn", "Zn", "Zn", "Pd", "Pd", "Pd", "Pd", "Pd", "Pd", "Pd", "Pd", "Pd"], "cartesian_positions_angstrom": [[2.51, 4.393, -16.645], [5.482, 4.402, -16.628], [8.534, 4.404, -16.607], [5.477, 7.44, -16.58], [8.538, 1.35, -16.573], [2.508, 7.45, -16.582], [2.51, 1.347, -16.583], [8.54, 7.435, -16.576], [5.48, 1.345, -16.569], [7.013, 2.89, -15.082], [1.018, 2.884, -15.082], [4.0, 2.875, -15.085], [3.992, 5.926, -15.075], [7.009, 5.914, -15.063], [1.02, 5.918, -15.055], [7.003, 8.88, -14.961], [1.042, 8.877, -14.918], [3.983, 8.887, -14.912], [2.533, 4.388, -13.64], [5.482, 4.411, -13.633], [8.502, 1.371, -13.514], [5.563, 7.349, -13.458], [8.443, 7.419, -13.461], [8.499, 4.397, -13.208], [5.629, 1.412, -13.169], [2.405, 1.498, -13.037], [2.481, 7.296, -12.996], [4.625, 6.815, -11.007], [8.982, 2.197, -11.003], [0.199, 6.774, -10.997], [4.277, 2.222, -10.865], [4.513, 4.565, -9.292], [9.008, 4.492, -9.282], [8.957, 8.981, -9.24], [4.478, 8.976, -9.204], [6.737, 8.998, -7.764], [6.76, 4.503, -7.815], [2.213, -0.009, -7.767], [2.258, 4.507, -7.81], [6.75, 6.751, -6.324], [6.75, 2.25, -6.324], [2.25, 6.751, -6.324], [2.25, 2.25, -6.324], [0.0, 6.751, -4.631], [0.0, 2.25, -4.631], [4.5, 6.751, -4.631], [4.5, 2.25, -4.631], [0.0, 0.0, -2.94], [0.0, 4.501, -2.94], [4.5, 0.0, -2.94], [4.5, 4.501, -2.94], [6.75, 9.002, -1.47], [6.75, 4.501, -1.47], [2.25, 0.0, -1.47], [2.25, 4.501, -1.47], [6.75, 6.751, 0.0], [6.75, 2.25, 0.0], [2.25, 6.751, 0.0], [2.25, 2.25, 0.0], [0.0, 6.751, 1.693], [0.0, 2.25, 1.693], [4.5, 6.751, 1.693], [4.5, 2.25, 1.693], [0.0, 0.0, 3.384], [0.0, 4.501, 3.384], [4.5, 0.0, 3.384], [4.5, 4.501, 3.384], [6.75, 9.002, 4.854], [6.75, 4.501, 4.854], [2.25, 0.0, 4.854], [2.25, 4.501, 4.854], [6.75, 6.751, 6.324], [6.75, 2.25, 6.324], [2.25, 6.751, 6.324], [2.25, 2.25, 6.324], [0.001, 6.842, 7.928], [0.001, 2.236, 7.969], [4.502, 6.691, 8.055], [4.502, 2.261, 8.081], [0.01, 4.56, 9.501], [0.005, 0.036, 9.702], [4.506, -0.03, 9.727], [4.51, 4.477, 9.878], [2.071, 4.582, 11.116], [6.951, 4.585, 11.118], [2.2, 8.788, 11.167], [6.813, 8.791, 11.171], [1.648, 6.602, 12.936], [7.375, 6.603, 12.938], [4.512, 3.362, 13.24], [7.543, 3.516, 13.288], [1.48, 3.515, 13.286], [1.554, 0.609, 13.368], [7.467, 0.608, 13.373], [4.514, 0.5, 13.643], [4.512, 6.61, 13.642], [0.012, 2.06, 14.78], [0.013, 8.021, 14.808], [0.011, 5.086, 14.792], [2.978, 5.051, 14.992], [6.046, 5.051, 14.992], [2.921, 2.049, 15.025], [6.101, 2.05, 15.031], [2.966, 8.032, 15.043], [6.058, 8.031, 15.043], [1.453, 6.517, 16.486], [7.571, 6.517, 16.488], [1.424, 3.579, 16.476], [7.601, 3.578, 16.476], [1.438, 0.537, 16.487], [7.588, 0.537, 16.486], [4.512, 0.546, 16.537], [4.511, 6.517, 16.559], [4.512, 3.551, 16.521], [6.029, 2.053, 18.061], [6.042, 8.037, 18.066], [6.031, 5.021, 18.084], [2.995, 2.054, 18.062], [2.983, 8.037, 18.071], [2.99, 5.021, 18.087], [0.013, 2.044, 18.066], [0.012, 8.032, 18.081], [0.013, 5.053, 18.12], [7.536, 3.528, 19.658], [7.529, 0.541, 19.637], [7.513, 6.545, 19.667], [4.51, 3.528, 19.618], [4.511, 0.537, 19.601], [4.515, 6.539, 19.629], [1.489, 3.526, 19.662], [1.495, 0.544, 19.64], [1.507, 6.544, 19.667], [6.008, 2.03, 21.178], [5.999, 8.061, 21.204], [6.012, 5.015, 21.2], [3.016, 2.03, 21.188], [3.02, 8.053, 21.205], [3.012, 5.024, 21.2], [0.009, 2.03, 21.254], [0.013, 8.044, 21.25], [0.011, 5.027, 21.256]]}}, {"contact_face": "(001)", "contact_strains_percent": [-1.3, -1.3], "area_angstrom2": 40.5, "formula": "Cd16Pd21Se8Te8Zn22", "electron_barrier_eV": -0.12, "hole_barrier_eV": 1.22, "interface_energy_J_per_m2": 1.0, "rough_electron_barriers_at_the_semiconductors_upper_and_lower_faces_from_the_field_in_its_middle_eV": [-0.2, -0.04], "k_mesh": [4, 4, 1], "largest_force_eV_per_angstrom": 0.048, "relaxation_settled": true, "thickest_mixed_layer_angstrom": 1.0, "contact_atoms": 43, "contact_atoms_over_3.6_angstrom_from_the_semiconductors": 27, "structure_from_the_learned_potential": {"lattice_angstrom": [[4.5, 4.501, 0.0], [-4.5, 4.501, 0.0], [-2.34, -0.585, 40.513]], "species": ["Pd", "Pd", "Pd", "Pd", "Pd", "Zn", "Zn", "Zn", "Zn", "Cd", "Pd", "Te", "Te", "Cd", "Cd", "Se", "Se", "Cd", "Cd", "Te", "Te", "Cd", "Cd", "Se", "Se", "Cd", "Cd", "Te", "Te", "Cd", "Cd", "Se", "Se", "Cd", "Cd", "Te", "Te", "Cd", "Cd", "Se", "Se", "Cd", "Zn", "Zn", "Zn", "Pd", "Pd", "Pd", "Pd", "Pd", "Zn", "Zn", "Zn", "Zn", "Zn", "Pd", "Pd", "Pd", "Pd", "Pd", "Zn", "Zn", "Zn", "Zn", "Zn", "Pd", "Pd", "Pd", "Pd", "Pd", "Zn", "Zn", "Zn", "Zn", "Zn"], "cartesian_positions_angstrom": [[-2.236, 2.244, -15.368], [-0.46, 7.651, -15.29], [0.483, 1.342, -15.288], [-1.338, 4.98, -15.247], [1.362, 4.011, -15.244], [-3.158, 4.008, -13.673], [3.181, 4.983, -13.667], [0.498, 5.806, -13.645], [-0.476, 3.186, -13.645], [-2.238, 6.746, -13.189], [-2.238, 2.249, -12.105], [-0.169, 6.723, -11.004], [0.192, 2.282, -11.002], [-0.003, 0.005, -9.294], [-0.003, 4.502, -9.249], [2.263, 4.511, -7.816], [-2.266, 4.49, -7.815], [-2.25, 6.751, -6.324], [2.25, 6.751, -6.324], [0.0, 6.751, -4.631], [0.0, 2.25, -4.631], [0.0, 0.0, -2.94], [0.0, 4.501, -2.94], [2.25, 4.501, -1.47], [-2.25, 4.501, -1.47], [-2.25, 6.751, 0.0], [2.25, 6.751, 0.0], [0.0, 6.751, 1.693], [0.0, 2.25, 1.693], [0.0, 0.0, 3.384], [0.0, 4.501, 3.384], [2.25, 4.501, 4.854], [-2.25, 4.501, 4.854], [-2.25, 6.751, 6.324], [2.25, 6.751, 6.324], [-0.0, 6.74, 8.053], [0.002, 2.246, 8.029], [-4.493, 4.509, 9.696], [0.062, 4.471, 9.71], [-2.225, 4.429, 11.126], [2.272, 4.615, 11.31], [1.888, 6.964, 12.971], [-1.935, 5.331, 13.358], [3.472, 3.531, 13.364], [0.807, 4.258, 13.412], [-0.066, 6.184, 14.85], [-3.692, 4.363, 14.985], [-0.978, 3.451, 15.016], [1.713, 2.543, 15.044], [2.629, 5.279, 15.076], [0.808, 4.388, 16.683], [-0.072, 1.652, 16.692], [-0.971, 7.949, 16.688], [-1.863, 5.253, 16.674], [1.696, 7.08, 16.684], [-0.98, 3.461, 18.385], [2.62, 5.262, 18.393], [1.72, 2.562, 18.38], [-3.677, 4.362, 18.401], [-0.081, 6.163, 18.382], [0.819, 4.363, 20.095], [-0.079, 1.664, 20.096], [-0.98, 7.962, 20.098], [-1.876, 5.265, 20.096], [1.72, 7.062, 20.097], [-0.979, 3.462, 21.805], [2.62, 5.263, 21.801], [1.723, 2.559, 21.802], [-3.677, 4.36, 21.806], [-0.078, 6.162, 21.812], [0.826, 4.354, 23.501], [-0.079, 1.662, 23.498], [-0.981, 7.971, 23.502], [-1.888, 5.25, 23.514], [1.734, 7.075, 23.513]]}, "structure_relaxed_in_r2scan": {"lattice_angstrom": [[4.5, 4.501, 0.0], [-4.5, 4.501, 0.0], [-2.348, -0.576, 40.495]], "species": ["Pd", "Pd", "Pd", "Pd", "Pd", "Zn", "Zn", "Zn", "Zn", "Cd", "Pd", "Te", "Te", "Cd", "Cd", "Se", "Se", "Cd", "Cd", "Te", "Te", "Cd", "Cd", "Se", "Se", "Cd", "Cd", "Te", "Te", "Cd", "Cd", "Se", "Se", "Cd", "Cd", "Te", "Te", "Cd", "Cd", "Se", "Se", "Cd", "Zn", "Zn", "Zn", "Pd", "Pd", "Pd", "Pd", "Pd", "Zn", "Zn", "Zn", "Zn", "Zn", "Pd", "Pd", "Pd", "Pd", "Pd", "Zn", "Zn", "Zn", "Zn", "Zn", "Pd", "Pd", "Pd", "Pd", "Pd", "Zn", "Zn", "Zn", "Zn", "Zn"], "cartesian_positions_angstrom": [[-2.238, 2.24, -15.348], [-0.459, 7.645, -15.322], [0.487, 1.338, -15.319], [-1.332, 4.974, -15.252], [1.357, 4.011, -15.256], [-3.177, 4.019, -13.692], [3.203, 4.963, -13.694], [0.49, 5.81, -13.657], [-0.465, 3.172, -13.655], [-2.237, 6.742, -13.173], [-2.24, 2.238, -12.141], [-0.14, 6.751, -10.954], [0.16, 2.281, -10.954], [-0.003, 0.013, -9.257], [-0.001, 4.515, -9.24], [2.256, 4.511, -7.778], [-2.259, 4.495, -7.78], [-2.25, 6.751, -6.324], [2.25, 6.751, -6.324], [0.0, 6.751, -4.631], [0.0, 2.25, -4.631], [0.0, 0.0, -2.94], [0.0, 4.501, -2.94], [2.25, 4.501, -1.47], [-2.25, 4.501, -1.47], [-2.25, 6.751, 0.0], [2.25, 6.751, 0.0], [0.0, 6.751, 1.693], [0.0, 2.25, 1.693], [0.0, 0.0, 3.384], [0.0, 4.501, 3.384], [2.25, 4.501, 4.854], [-2.25, 4.501, 4.854], [-2.25, 6.751, 6.324], [2.25, 6.751, 6.324], [-0.0, 6.74, 8.037], [0.004, 2.244, 8.007], [-4.505, 4.514, 9.712], [0.059, 4.466, 9.723], [-2.231, 4.438, 11.115], [2.268, 4.614, 11.294], [1.918, 6.947, 12.969], [-1.947, 5.342, 13.368], [3.453, 3.536, 13.413], [0.807, 4.24, 13.459], [-0.066, 6.182, 14.882], [-3.695, 4.363, 14.976], [-0.994, 3.445, 15.018], [1.704, 2.531, 15.063], [2.627, 5.285, 15.082], [0.804, 4.381, 16.685], [-0.075, 1.645, 16.686], [-0.982, 7.95, 16.689], [-1.863, 5.245, 16.679], [1.687, 7.086, 16.681], [-0.991, 3.453, 18.374], [2.617, 5.264, 18.379], [1.713, 2.563, 18.362], [-3.681, 4.365, 18.388], [-0.084, 6.163, 18.344], [0.811, 4.363, 20.077], [-0.081, 1.661, 20.082], [-0.986, 7.961, 20.08], [-1.871, 5.27, 20.079], [1.703, 7.057, 20.086], [-0.992, 3.464, 21.802], [2.616, 5.261, 21.802], [1.716, 2.566, 21.797], [-3.679, 4.363, 21.806], [-0.085, 6.162, 21.806], [0.814, 4.366, 23.49], [-0.084, 1.664, 23.489], [-0.982, 7.962, 23.491], [-1.888, 5.252, 23.507], [1.717, 7.077, 23.51]]}}], "notes_on_the_results": {"notes": ["at electron barriers under 0.14 eV the Fermi level is inside r²SCAN's own conduction band, whose electrons may hold the barrier up", "the search could add or remove atoms at the chemical potentials given, as if from a reservoir, and the interface energy includes what that gained; had the two crystals been their only source, with pure elements left over or the alloy's proportions shifted, the same cells would give 1.15 J/m², or less if those elements reacted in turn", "along (001) this ordered alloy is a stack of pure planes, and the search tried only three of each face's four endings, so which parent compound's layer meets the contact, and a surplus of up to a plane, may come from that limit or from only a slight preference"]}, "run_times": ["structure search with the learned potential PET-MAD, 2 runs (75 to 141 atoms): 568 to 829 s each on 16 vCPUs (AMD EPYC).", "r²SCAN relaxation in our DFT code, 2 runs (75 to 141 atoms): 65 to 230 s each on 16 vCPUs (AMD EPYC).", "r²SCAN single point in our DFT code (141 atoms): 1,513 s on 60 vCPUs (Intel Xeon).", "r²SCAN single point in our DFT code (75 atoms): 103 s on 16 vCPUs (AMD EPYC)."]}